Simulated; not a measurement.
{"formula": "Ge4TeSe3", "space_group": "Pmn2_1", "property": "Seebeck coefficient against doping and temperature", "of": {"carriers": "holes"}, "method": {"name": "Boltzmann equation at a constant relaxation time, on r²SCAN's bands with spin–orbit coupling and without rVV10", "program": "The DFT code and BoltzTraP2 26.3.1", "known_error": "In our tests on 18 doped crystals with gaps under 1 eV in r²SCAN, it missed 76 measured coefficients by 24 μV/K in the median, and nine in ten by under 100. Our checks add no k-points between the lines that a note describes, so a value can occasionally be off by several times what they show, above all where many bands cross near an edge, as in a supercell."}, "notes": ["The undoped values hang on the gap, and the coefficient above all on the assumption that electrons and holes have the same relaxation time. At 300 K they hold only for a perfect crystal, since a real one's defects can outnumber so few carriers.", "Each mass is that of one parabolic band with as many holes and the same conductivity or Seebeck coefficient. Those are of the holes alone, and count the undoped crystal's own among them.", "The values without an axis are for grains of all orientations side by side.", "While one sign of carrier conducts, the coefficient depends on how the relaxation time changes with energy, and not on its length. The second set of values has scattering in proportion to the density of states, which in doped crystals missed measurements by more, nearly always falling short, and sometimes had the wrong sign.", "Doping only moves the Fermi level in the static crystal's bands, which is crude at 10²¹ per cm³. Phonon drag and polarons are left out, and whether the crystal can be so doped or so heated isn't calculated.", "The remaining notes are on the crystal's structure and ground state.", "Without spin–orbit coupling, a narrow gap in r²SCAN+rVV10 of a compound of Sb, Te, Hg or Tl can be too wide as well as too narrow."], "caution": "Some of these results are doubtful; see the notes after them.", "structure": {"cell": {"a": 11.43, "b": 5.817, "c": 5.823}, "sites": [["Ge", "2a", 0, 0.2087, 0], ["Ge", "2a", 0, 0.7597, 0.4687], ["Ge", "4b", 0.2452, 0.712, 0.9689], ["Te", "2a", 0, 0.2449, 0.5223], ["Se", "2a", 0, 0.7632, 0.0276], ["Se", "4b", 0.2495, 0.2698, 0.0242]], "relaxed_in": "r²SCAN+rVV10", "starting_structure": "a calculated one from the Alexandria database"}, "values": {"net_doping_per_cm3": [1e+18, 1e+19, 1e+20, 1e+21], "seebeck_coefficient_microvolt_per_K": {"300 K": [471, 282, 135, 57], "600 K": [592, 414, 232, 98], "900 K": [204, 431, 293, 129]}, "seebeck_coefficient_with_scattering_by_density_of_states_microvolt_per_K": {"300 K": [371, 181, 42, 20], "600 K": [478, 300, 126, 38], "900 K": [126, 325, 191, 61]}, "seebeck_coefficient_by_axis_microvolt_per_K": {"a": {"300 K": [470, 281, 135, 64], "600 K": [597, 418, 238, 108], "900 K": [243, 446, 304, 140]}, "b": {"300 K": [469, 279, 129, 33], "600 K": [580, 394, 210, 64], "900 K": [255, 414, 262, 93]}, "c": {"300 K": [535, 344, 189, 85], "600 K": [620, 499, 310, 126], "900 K": [-84, 402, 349, 152]}}, "conductivity_over_relaxation_time_1e18_per_ohm_m_s": {"300 K": [0.15, 1.5, 12, 75], "600 K": [0.11, 1.1, 9.6, 71], "900 K": [0.4, 0.93, 8.1, 64]}, "conductivity_over_relaxation_time_by_axis_1e18_per_ohm_m_s": {"a": {"300 K": [0.26, 2.5, 20, 130], "600 K": [0.18, 1.8, 16, 130], "900 K": [0.66, 1.6, 14, 120]}, "b": {"300 K": [0.19, 1.9, 15, 68], "600 K": [0.13, 1.2, 11, 61], "900 K": [0.37, 0.94, 8.1, 52]}, "c": {"300 K": [0.014, 0.14, 1.5, 27], "600 K": [0.019, 0.18, 1.9, 25], "900 K": [0.16, 0.25, 2.1, 22]}}, "undoped_seebeck_coefficient_microvolt_per_K": {"300 K": 534, "600 K": 221, "900 K": 118}, "undoped_seebeck_coefficient_with_scattering_by_density_of_states_microvolt_per_K": {"300 K": 531, "600 K": 142, "900 K": 56}, "undoped_seebeck_coefficient_by_axis_microvolt_per_K": {"a": {"300 K": 578, "600 K": 242, "900 K": 161}, "b": {"300 K": 866, "600 K": 382, "900 K": 182}, "c": {"300 K": -755, "600 K": -291, "900 K": -176}}, "undoped_conductivity_over_relaxation_time_1e18_per_ohm_m_s": {"300 K": 1.6e-05, "600 K": 0.024, "900 K": 0.38}, "undoped_conductivity_over_relaxation_time_by_axis_1e18_per_ohm_m_s": {"a": {"300 K": 2.6e-05, "600 K": 0.039, "900 K": 0.62}, "b": {"300 K": 1.7e-05, "600 K": 0.023, "900 K": 0.34}, "c": {"300 K": 5.3e-06, "600 K": 0.009, "900 K": 0.16}}, "undoped_carriers_of_each_sign_per_cm3": {"300 K": 74000000000000.0, "600 K": 1.4e+17, "900 K": 2.7e+18}, "fermi_level_below_the_valence_band_top_eV": {"300 K": [-0.07, -0.01, 0.07, 0.24], "600 K": [-0.22, -0.1, 0.03, 0.22], "900 K": [-0.32, -0.22, -0.04, 0.19]}, "conductivity_mass_in_electron_masses": {"300 K": [0.18, 0.19, 0.24, 0.37], "600 K": [0.27, 0.27, 0.29, 0.4], "900 K": [0.34, 0.34, 0.35, 0.44]}, "seebeck_mass_in_electron_masses": {"300 K": [0.84, 0.88, 1.1, 1.9], "600 K": [1.2, 1.3, 1.4, 1.7], "900 K": [1.5, 1.5, 1.5, 1.6]}, "highest_power_factor_over_relaxation_time_1e10_W_per_m_K2_s": {"300 K": 24, "600 K": 71, "900 K": 110}, "doping_at_that_power_factor_per_cm3": {"300 K": 9e+20, "600 K": 6e+20, "900 K": 7e+20}, "seebeck_coefficient_at_that_power_factor_microvolt_per_K": {"300 K": 60, "600 K": 121, "900 K": 154}, "with_a_coefficient_of_at_least_100_microvolt_per_K": {"highest_power_factor_over_relaxation_time_1e10_W_per_m_K2_s": {"300 K": 22}, "doping_at_that_power_factor_per_cm3": {"300 K": 1e+20}, "seebeck_coefficient_at_that_power_factor_microvolt_per_K": {"300 K": 116}}, "gap_of_these_bands_eV": 0.64}, "ground_state": {"method": "r²SCAN+rVV10", "program": "dft", "energy_above_hull_meV_per_atom": 69, "magnetic_order": "none"}, "notes_on_the_results": {"notes": ["The undoped crystal's own electrons and holes change the coefficient by 10 μV/K or more up to 10¹⁸ per cm³ at 600 K and up to 10¹⁹ at 900 K, and the second set's often at heavier doping and lower temperature too. Those values hang on the gap, and on giving electrons and holes the same relaxation time. r²SCAN usually makes a gap too narrow. HSE06 gives these bands a gap of 0.81 eV.", "The bands have a gap of 0.64 eV, against a gap of 0.69 eV without spin–orbit coupling.", "Within 0.3 eV of their top, the valence bands have maxima at a point near k = (0.22, 0.4, 0) (4 valleys, in one spin–orbit branch), at a point near k = (0, 0.5, 0.32) (2 valleys, in one spin–orbit branch, 0.05 eV lower), at a point near k = (0.22, 0.4, 0) (4 valleys, in one spin–orbit branch, 0.07 eV lower), at a point near k = (0.25, 0, 0.4) (4 valleys, in one spin–orbit branch, 0.17 eV lower) and further off at other points. Here k is in the reciprocal axes of the conventional cell. Valleys with a barrier of under 15 meV between them count as one. Where the coupling parts the spins, a valley that is named for a point may lie beside it. Where two bands cross, the interpolation can make the crossing look like a valley.", "The sums count the calculated bands' states within 1.2 eV of the band edges, with BoltzTraP2's limit on the Fermi function's argument (fd._FD_XMAX) set to 60. For the second set, our script finds the mean squared velocity at each energy in bins of 0.005 meV, on up to eight randomly shifted k-meshes.", "BoltzTraP2 interpolated the bands from 2,510 k-points that symmetry leaves distinct, and misses further points near the edges by about 2 meV. The crystal's lattice planes lie up to 11.4 Å apart, so each k-point near a band edge was put on a line of 16 across the zone, at right angles to those planes. As a check, the sums were repeated with lines of half as many, and with a Fourier series that is smoother from one line to the next, each time with other random shifts. That changes the given tables of Seebeck coefficients and conductivities by 5% or less, with a coefficient's size taken as at least 86 μV/K and at most 500.", "The highest power factor is sought among the dopings of 10¹⁷ to 10²¹ per cm³ that give the coefficient the carriers' own sign, and leave the Fermi level within 0.5 eV of the gap. At 300 K its coefficient is under 100 μV/K in size, so the carriers' own conduction of heat would leave a poor thermoelectric."]}, "run_times": {"this_property": ["r²SCAN single point, 2 runs (16 atoms): 22 s (24 k-points) and 40 s (100 k-points) on 4 vCPUs (Intel Xeon 6975P-C).", "r²SCAN single point with band energies, 5 runs (16 atoms, 64 k-points): from 28 s (bands at 30 k-points) to 87 s (bands at 78 k-points) on 4 vCPUs, summing to 5.2 min.", "r²SCAN+SOC single point with band energies, 6 runs (16 atoms, 48 k-points): from 50 s (bands at 27 k-points) to 3.4 min (bands at 156 k-points) on 16 vCPUs (AMD EPYC), summing to 15 min.", "r²SCAN+SOC single point with band energies, 12 runs (16 atoms, 48 k-points): from 3.0 min to 7.3 min (both of those: bands at 153 k-points) on 16 vCPUs (Intel Xeon), summing to 48 min.", "BoltzTraP2, band interpolation and Boltzmann transport, 3 runs (16 atoms, 44 bands): from 94 s (2,510 irreducible k-points) to 1.8 min (1,755 irreducible k-points) on 4 vCPUs (Intel Xeon), summing to 5.1 min.", "BoltzTraP2, band interpolation and search for valleys (16 atoms, 44 bands, 674 irreducible k-points): 17 s on 4 vCPUs (AMD EPYC).", "Together these used 18 vCPU-hours."]}}